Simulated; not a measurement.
{"formula": "Hg5Re2O10", "space_group": "P2_1/c", "property": "band gap", "method": {"name": "HSE06, without phonons or spin–orbit coupling, but for the values that name the coupling", "program": "dft", "known_error": "In our tests on 25 oxides of early transition metals to which it gave 2 to 4 eV, HSE06 missed the measured gap, mostly an edge of absorption, by 0.4 eV on average, and was usually too wide."}, "notes": ["HSE06's band edges were sought on its k-mesh, at points where the ground state's bands lie at or near their edges, and where its own levels pointed to a narrower gap. So a place that symmetry doesn't fix is usually taken from those bands, and is only rough.", "The change that spin–orbit coupling makes to the gap is from HSE06 made self-consistent with it.", "Coordinates of k are in the reciprocal axes of the conventional cell."], "values": {"band_gap_eV": 2.52, "gap_type": "indirect", "valence_top_at": "zone-boundary point k = (0.5, 0, 0)", "conduction_bottom_at": "Γ", "least_direct_gap_eV": 2.65, "least_direct_gap_at": "near k = (0.01, 0, −0.1)", "band_gap_with_spin_orbit_eV": 2.53, "least_direct_gap_with_spin_orbit_eV": 2.67}, "structure": {"cell": {"a": 6.46, "b": 11.593, "c": 7.851, "beta": 98.54}, "sites": [["Hg", "2a", 0, 0, 0], ["Hg", "4e", 0.3819, 0.2198, 0.1625], ["Hg", "4e", 0.4917, 0.5874, 0.6983], ["Re", "4e", 0.1081, 0.6544, 0.0272], ["O", "4e", 0.0389, 0.5739, 0.8422], ["O", "4e", 0.1069, 0.1735, 0.3689], ["O", "4e", 0.1886, 0.7106, 0.4695], ["O", "4e", 0.3056, 0.0504, 0.0581], ["O", "4e", 0.3164, 0.5907, 0.1591]], "relaxed_in": "r²SCAN+rVV10", "starting_structure": "a calculated one from the Materials Project"}, "ground_state": {"method": "r²SCAN+rVV10", "program": "dft", "energy_above_hull_meV_per_atom": 0, "band_gap_eV": 1.79, "band_gap_with_spin_orbit_eV": 1.79, "magnetic_order": "none"}, "run_times": {"this_property": ["HSE06 single point with band energies (34 atoms, 18 k-points, bands at 8 k-points): 40 s on 32 vCPUs (AMD EPYC).", "HSE06 single point with band energies (34 atoms, 8 k-points, bands at 1 k-point): 37 s on 16 vCPUs (AMD EPYC).", "HSE06+SOC single point with band energies (34 atoms, 8 k-points, bands at 1 k-point): 2.4 min on 32 vCPUs (AMD EPYC).", "Together these used 1.8 vCPU-hours."]}}